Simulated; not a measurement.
{"formula": "CaZnO2", "space_group": "Pna2_1", "property": "Raman spectrum", "method": {"name": "harmonic modes at Γ, from force constants, Born charges and Raman tensors by perturbation theory in r²SCAN, with Placzek's formula for a powder's areas at 532 nm and 300 K, off resonance", "program": "The DFT code, with our own scripts for the modes, their symmetries and their areas", "known_error": "In our tests on 40 insulators, half of 110 measured Raman lines were met within 1.4%, and nine in ten within 7%; the line of largest area was the one that is measured strongest in 8 of 10 crystals (whose spectra we took from memory), and no efficiency was set against a measured one."}, "notes": ["Strongest means of largest area. Widths aren't calculated, and a narrow line may stand taller.", "Only a few kinds of bond are examined in naming a mode's motion, so it may also stretch others.", "Stability away from Γ wasn't calculated.", "The remaining notes are on the crystal's structure and ground state.", "The gap in r²SCAN is typically 20 to 30% too narrow, by our tests."], "caution": "Some of these results are doubtful; see the notes after them.", "structure": {"cell": {"a": 6.136, "b": 7.158, "c": 5.151}, "sites": [["Ca", "4a", 0.1047, 0.1218, 0], ["Zn", "4a", 0.0729, 0.6293, 0.019], ["O", "4a", 0.047, 0.6073, 0.4016], ["O", "4a", 0.1031, 0.1405, 0.4508]], "relaxed_in": "r²SCAN", "starting_structure": "a calculated one from the Alexandria database"}, "values": {"lines_allowed_by_symmetry": 45, "strongest_line_cm-1": 418, "strongest_line_percent_of_area": 19, "strongest_line_efficiency_1e-9_per_cm_per_sr": 19, "total_efficiency_1e-9_per_cm_per_sr": 99, "lines": [{"frequency_cm-1": 80, "symmetry": "B1", "area_percent_of_strongest": "<1", "kinetic_energy_and_motion": "Zn 49%, Ca 29%, O 22%"}, {"frequency_cm-1": 112, "symmetry": "A1", "area_percent_of_strongest": 15, "kinetic_energy_and_motion": "Zn 47%, Ca 34%, O 19%"}, {"frequency_cm-1": 113, "symmetry": "A2", "area_percent_of_strongest": 5, "kinetic_energy_and_motion": "Zn 58%, Ca 22%, O 19%"}, {"frequency_cm-1": 123, "symmetry": "A1", "area_percent_of_strongest": 46, "kinetic_energy_and_motion": "Zn 44%, Ca 36%, O 19%"}, {"frequency_cm-1": 130, "symmetry": "B2", "area_percent_of_strongest": 8, "kinetic_energy_and_motion": "Zn 61%, Ca 23%, O 16%"}, {"frequency_cm-1": 138, "symmetry": "A2", "area_percent_of_strongest": 4, "kinetic_energy_and_motion": "Zn 78%"}, {"frequency_cm-1": 143, "symmetry": "A2", "area_percent_of_strongest": 8, "kinetic_energy_and_motion": "Ca 84%"}, {"frequency_cm-1": 144, "symmetry": "B1", "area_percent_of_strongest": "<1", "kinetic_energy_and_motion": "Zn 64%, Ca 23%"}, {"frequency_cm-1": 167, "symmetry": "A1", "area_percent_of_strongest": 17, "kinetic_energy_and_motion": "Zn 61%, Ca 23%, O 15%"}, {"frequency_cm-1": 180, "symmetry": "B2", "area_percent_of_strongest": 7, "kinetic_energy_and_motion": "Zn 86%"}, {"frequency_cm-1": 189, "symmetry": "A1", "area_percent_of_strongest": 21, "kinetic_energy_and_motion": "Ca 61%, Zn 35%"}, {"frequency_cm-1": 190, "symmetry": "A2", "area_percent_of_strongest": 2, "kinetic_energy_and_motion": "Zn 89%"}, {"frequency_cm-1": 190, "symmetry": "B1", "area_percent_of_strongest": 6, "kinetic_energy_and_motion": "Ca 44%, Zn 44%"}, {"frequency_cm-1": 214, "symmetry": "B2", "area_percent_of_strongest": "<1", "kinetic_energy_and_motion": "Ca 95%"}, {"frequency_cm-1": 220, "symmetry": "B1", "area_percent_of_strongest": "<1", "kinetic_energy_and_motion": "Ca 51%, Zn 32%, O 17%"}, {"frequency_cm-1": 236, "symmetry": "A2", "area_percent_of_strongest": 7, "kinetic_energy_and_motion": "Ca 49%, O 33%, Zn 19%"}, {"frequency_cm-1": 242, "symmetry": "B2", "area_percent_of_strongest": 1, "kinetic_energy_and_motion": "Zn 57%, Ca 34%"}, {"frequency_cm-1": 260, "symmetry": "A2", "area_percent_of_strongest": 12, "kinetic_energy_and_motion": "Ca 56%, Zn 23%, O 21%"}, {"frequency_cm-1": 260, "symmetry": "A1", "area_percent_of_strongest": 19, "kinetic_energy_and_motion": "Ca 50%, Zn 28%, O 21%"}, {"frequency_cm-1": 272, "symmetry": "B1", "area_percent_of_strongest": "<1", "kinetic_energy_and_motion": "Ca 61%, Zn 35%"}, {"frequency_cm-1": 289, "symmetry": "A1", "area_percent_of_strongest": 15, "kinetic_energy_and_motion": "O 67%, Zn 17%, Ca 16%"}, {"frequency_cm-1": 290, "symmetry": "B2", "area_percent_of_strongest": 6, "kinetic_energy_and_motion": "Ca 59%, Zn 27%"}, {"frequency_cm-1": 300, "symmetry": "A2", "area_percent_of_strongest": 19, "kinetic_energy_and_motion": "O 70%, Ca 28%"}, {"frequency_cm-1": 314, "symmetry": "B2", "area_percent_of_strongest": 7, "kinetic_energy_and_motion": "O 87%"}, {"frequency_cm-1": 315, "symmetry": "B1", "area_percent_of_strongest": 1, "kinetic_energy_and_motion": "O 86%"}, {"frequency_cm-1": 372, "symmetry": "A1", "area_percent_of_strongest": 14, "kinetic_energy_and_motion": "O 76%, Ca 18%; stretches Zn–O"}, {"frequency_cm-1": 374, "symmetry": "A2", "area_percent_of_strongest": 16, "kinetic_energy_and_motion": "O 78%; stretches Zn–O"}, {"frequency_cm-1": 386, "symmetry": "B1", "area_percent_of_strongest": 1, "kinetic_energy_and_motion": "O 75%, Ca 20%; stretches Zn–O"}, {"frequency_cm-1": 400, "symmetry": "B2", "area_percent_of_strongest": 2, "kinetic_energy_and_motion": "O 78%, Ca 16%; stretches Zn–O"}, {"frequency_cm-1": 405, "symmetry": "A1", "area_percent_of_strongest": 9, "kinetic_energy_and_motion": "O 92%; stretches Zn–O"}, {"frequency_cm-1": 415, "symmetry": "B1", "area_percent_of_strongest": 5, "kinetic_energy_and_motion": "O 69%, Ca 29%"}, {"frequency_cm-1": 418, "symmetry": "A2", "area_percent_of_strongest": 100, "kinetic_energy_and_motion": "O 85%"}, {"frequency_cm-1": 427, "symmetry": "B2", "area_percent_of_strongest": 2, "kinetic_energy_and_motion": "O 77%, Ca 18%; stretches Zn–O"}, {"frequency_cm-1": 429, "symmetry": "A1", "area_percent_of_strongest": 96, "kinetic_energy_and_motion": "O 71%, Ca 29%"}, {"frequency_cm-1": 443, "symmetry": "A1", "area_percent_of_strongest": 16, "kinetic_energy_and_motion": "O 97%; stretches Zn–O"}, {"frequency_cm-1": 445, "symmetry": "B2", "area_percent_of_strongest": 6, "kinetic_energy_and_motion": "O 91%; stretches Zn–O"}, {"frequency_cm-1": 458, "symmetry": "A2", "area_percent_of_strongest": 3, "kinetic_energy_and_motion": "O 83%"}, {"frequency_cm-1": 458, "symmetry": "B1", "area_percent_of_strongest": 8, "kinetic_energy_and_motion": "O 89%; stretches Zn–O"}, {"frequency_cm-1": 468, "symmetry": "B1", "area_percent_of_strongest": 4, "kinetic_energy_and_motion": "O 96%; stretches Zn–O"}, {"frequency_cm-1": 477, "symmetry": "B2", "area_percent_of_strongest": "<1", "kinetic_energy_and_motion": "O 96%"}, {"frequency_cm-1": 493, "symmetry": "A2", "area_percent_of_strongest": 10, "kinetic_energy_and_motion": "O 93%; stretches Zn–O"}, {"frequency_cm-1": 520, "symmetry": "A1", "area_percent_of_strongest": 10, "kinetic_energy_and_motion": "O 93%; stretches Zn–O"}, {"frequency_cm-1": 549, "symmetry": "A2", "area_percent_of_strongest": 1, "kinetic_energy_and_motion": "O 90%; stretches Zn–O"}, {"frequency_cm-1": 553, "symmetry": "B2", "area_percent_of_strongest": "<1", "kinetic_energy_and_motion": "O 98%; stretches Zn–O"}, {"frequency_cm-1": 563, "symmetry": "B1", "area_percent_of_strongest": "<1", "kinetic_energy_and_motion": "O 93%; stretches Zn–O"}], "optical_modes_by_where_symmetry_allows_them": {"Raman": "12A2", "Raman and infrared": "11A1 + 11B1 + 11B2"}, "mean_electronic_permittivity": 3.54}, "ground_state": {"method": "r²SCAN", "program": "dft", "energy_above_hull_meV_per_atom": 91, "magnetic_order": "none"}, "notes_on_the_results": {"notes": ["The line at 429 cm⁻¹ is 96% as strong as the strongest, so a small error could make them change places.", "In the vibration at 418 cm⁻¹, with the largest move of an atom taken as 0.1 Å, the first-order changes of length include −0.06 to +0.06 Å for Zn–O (1.94 to 2.02 Å long, and changing most at 2.02) and −0.11 to +0.11 Å for Ca–O (2.20 to 2.33 Å long, and changing most at 2.28).", "For the three strongest lines, the sites with at least 15% of the kinetic energy are: O2 (70%) and O1 (15%) in the A2 line at 418 cm⁻¹; O1 (70%) and Ca (29%) in the A1 line at 429 cm⁻¹; Zn (44%) and Ca (36%) in the A1 line at 123 cm⁻¹. An element's sites are numbered in the structure's order.", "With a least direct gap of only 2.72 eV in r²SCAN, the Raman strengths are rough, and in our test a gap of 1.2 eV gave ZnO the wrong strongest line. They grow fast as a gap narrows, so any error in the gap shows in them, and a laser of 2.33 eV that is near the real gap, or above it, gives other strengths, by resonance.", "Polar modes are given at their transverse frequencies, with only the Raman area that is scattered within about 15 cm⁻¹ of those. Their longitudinal and oblique waves scatter at other frequencies, up to 614 cm⁻¹, and are left out of the lines, the total and the shares.", "The remaining notes are on the crystal's structure and ground state.", "Another structure of this formula, one built by analogy with a form of SrZnO₂, in space group Pnma, lies 57 meV per atom below the crystal."]}, "run_times": {"this_property": ["r²SCAN DFPT Γ-point phonons, permittivity and Born charges with their ground state (16 atoms, 72 k-points, further k-points of its own for the field's response): 51 s on 16 vCPUs (AMD EPYC).", "r²SCAN DFPT Raman tensors and χ⁽²⁾ with their ground state (16 atoms, 80 k-points, further k-points of its own for the field's response): 1.7 min on 16 vCPUs (AMD EPYC).", "Together these used 41 vCPU-minutes."]}}